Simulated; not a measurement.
{"formula": "Ag3AlSe3", "space_group": "P2_1/c", "property": "effective masses", "method": {"name": "r²SCAN+rVV10 without spin–orbit coupling or phonons, as the bare bands' conductivity masses, averaged over each edge's carriers at 300 K", "program": "The DFT code and BoltzTraP2 26.3.1", "known_error": "In our tests against HSE06 with spin–orbit coupling, r²SCAN's mean masses were 8% off for the electrons of 12 semiconductors and 13% off for the holes of nine, which were mostly too light."}, "notes": ["A carrier's mass is the harmonic mean over directions.", "The distance to the next band is the least at one k-point, among the states within 0.1 eV of the edge.", "Coordinates of k are in the reciprocal axes of the conventional cell.", "The remaining notes are on the crystal's structure and ground state.", "r²SCAN+rVV10 puts Cu's and Ag's filled d levels too high, so such a compound's gap is typically 0.6 to 1.1 eV too narrow, and can close."], "caution": "The crystal's structure or ground state is in some doubt; see the notes after the results.", "values": {"electron_mass_mₑ": 0.3, "electron_masses_by_direction_mₑ": {"at 2° from c": 0.26, "at 2° from the normal to the bc plane": 0.32, "along b": 0.33}, "electron_density_of_states_mass_mₑ": 0.29, "effective_density_of_conduction_states_at_300_K_per_cm3": 3.9e+18, "conduction_bottom_at": "Γ", "distance_to_the_next_conduction_band_eV": 0.68, "hole_mass_mₑ": 0.66, "hole_masses_by_direction_mₑ": {"along b": 0.37, "at 7° from a": 0.62, "at 7° from the normal to the ab plane": 5.0}, "hole_density_of_states_mass_mₑ": 1.1, "effective_density_of_valence_states_at_300_K_per_cm3": 2.7e+19, "valence_top_at": "zone-boundary point k = (0.5, 0, −1)", "distance_to_the_next_valence_band_eV": 0.0}, "structure": {"cell": {"a": 6.989, "b": 13.207, "c": 9.906, "beta": 135.26}, "sites": [["Ag", "4e", 0.0217, 0.1722, 0.2798], ["Ag", "4e", 0.1247, 0.1515, 0.0421], ["Ag", "4e", 0.4404, 0.7154, 0.8464], ["Al", "4e", 0.0275, 0.074, 0.6431], ["Se", "4e", 0.1889, 0.5441, 0.7583], ["Se", "4e", 0.2818, 0.5767, 0.2031], ["Se", "4e", 0.3448, 0.2125, 0.8028]], "relaxed_in": "r²SCAN+rVV10", "starting_structure": "a calculated one from the Alexandria database"}, "ground_state": {"method": "r²SCAN+rVV10", "program": "dft", "energy_above_hull_meV_per_atom": 34, "magnetic_order": "none"}, "notes_on_the_results": {"notes": ["The remaining notes are on the crystal's structure and ground state.", "The crystal's relaxation moved far from the starting structure."]}, "run_times": {"this_property": ["r²SCAN+rVV10 single point with band energies, 6 runs (28 atoms, 16 k-points): from 41 s (bands at 32 k-points) to 4.2 min (bands at 320 k-points) on 16 vCPUs, summing to 13 min.", "BoltzTraP2, band interpolation and Boltzmann transport (28 atoms, 5 bands, 701 irreducible k-points): 16 s on 4 vCPUs (AMD EPYC).", "Together these used 3.5 vCPU-hours."]}}